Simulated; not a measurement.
{"formula": "ZnInGaSe3S", "space_group": "P1", "property": "band gap under pressure", "method": {"name": "r²SCAN+rVV10, from cells of slightly less and more volume with the shape and atoms relaxed, at 0 K", "program": "dft", "known_error": "In our tests of r²SCAN on nine mostly stiff crystals without moments, the gap's dE/d ln V was on average 1.0 eV from the measured one and its dE/dP 7 meV per GPa, though a soft crystal's error per GPa can be many times that."}, "notes": ["The remaining notes are on the crystal's structure and ground state.", "The gap in r²SCAN+rVV10 is typically 20 to 30% too narrow, by our tests."], "values": {"gap_slope_with_pressure_meV_per_GPa": 51.5, "gap_slope_with_log_volume_eV": -2.2, "least_direct_gap_slope_with_log_volume_eV": -2.2, "hydrostatic_bulk_modulus_GPa": 42.7}, "structure": {"cell": {"a": 5.647, "b": 5.648, "c": 6.715, "alpha": 65.14, "beta": 65.15, "gamma": 89.31}, "sites": [["Zn", "1a", 0, 0, 0], ["In", "1a", 0.5076, 0.4884, 0.004], ["Ga", "1a", 0.7571, 0.2443, 0.5103], ["Se", "1a", 0.1151, 0.0817, 0.2824], ["Se", "1a", 0.3762, 0.8862, 0.725], ["Se", "1a", 0.6166, 0.6255, 0.2828], ["S", "1a", 0.8935, 0.3619, 0.739]], "relaxed_in": "r²SCAN+rVV10", "starting_structure": "a calculated one from the Open Quantum Materials Database"}, "ground_state": {"method": "r²SCAN+rVV10", "program": "dft", "energy_above_hull_meV_per_atom": 12, "band_gap_eV": 1.9, "magnetic_order": "none"}, "notes_on_the_results": {"notes": ["With 2% less and more volume (steps of 0.02 in ln V), and the shape and atoms relaxed, the pressure changes by +0.90 and −0.81 GPa, which is a bulk modulus of 42.7 GPa. Each 1% of volume changes a by 0.38%, b by 0.37% and c by 0.26%, and the angles too.", "The r²SCAN+rVV10 gap changes by +42 meV when squeezed and by −46 meV when stretched, so dE/d ln V is −2.20 eV and dE/dP is 51.5 meV per GPa.", "The gap stays direct, so the least direct gap has nearly the same slope."]}, "run_times": {"this_property": ["r²SCAN+rVV10 relaxation in a fixed cell, 9 runs (7 atoms, 294 k-points): from 17 s (1 step) to 47 s (5 steps) on 16 vCPUs (AMD EPYC), summing to 5.2 min.", "r²SCAN+rVV10 single point with band energies, 3 runs (7 atoms, 4×4×4 k-mesh): from 11 s (bands at 106 k-points) to 12 s (bands at 119 k-points) on 16 vCPUs (AMD EPYC), summing to 34 s.", "Together these used 92 vCPU-minutes."]}}